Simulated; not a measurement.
{"material": "amorphous La₂Si₂O₇", "defect": "S in place of O", "method": "These results are calculated by density functional theory, in the hybrid HSE06 unless a key names another functional. The film is modelled by 6 periodic cells, with no surface, which were chosen from 8 for a low energy, a wide gap and few dangling bonds. First the learned potential PET-MAD-S 1.6 quenched them from the melt at about 70 K/ps, with springs to keep hot anions from pairing. r²SCAN then aged each by keeping whichever of over 100 local disturbances lowered it, and r²SCAN+rVV10 relaxed it to zero stress. Plain r²SCAN then relaxed its atoms once more. Each site is a random O atom of a cell. The film only relaxes about the defect, and isn't melted or annealed with it, so an impurity that was there during growth may be bonded otherwise. Our plane-wave PAW DFT code relaxed each charge at fixed volume and spin, first in r²SCAN (500 eV) from distorted starts and from the neighbouring charges' structures, and then in HSE06 (450 eV) from the best of those, at Γ. Spin–orbit coupling and zero-point motion are left out. Charged cells have Kumagai and Oba's correction, and vertical levels that of Gake et al., both in our own code, with the film's dielectric constants from perturbation theory in r²SCAN, at Γ in one to three of its cells.", "known_error": "In our tests, mostly on vacancies, H and main-group guests in oxides and nitrides, a site's thermodynamic level in HSE06 moved by 0.05 eV in VASP at the same structures (root mean square), by 0.2 in a cell four times as large, and by 0.2 with 60% more starts, which moved a mean of six sites by 0.1. Most hardly moved, and a few by 1 eV or more. Those starts moved HSE06's vertical levels by 0.4 eV, and formation energies in both HSE06 and r²SCAN by 0.2, apart from two sites in Si₃N₄. Where we compared them, HSE06's gaps of such cells lay from about 1.5 eV under measured ones (SiO₂ and AlN) to about 1 over (Nb₂O₅), so whether a level near an edge is in a real film's gap isn't settled.", "check_against_measurements": "In HSE06, eleven vertical levels in amorphous oxides were 0.9 eV from measured absorption, photoemission and detrapping energies (root mean square), which misses our bar of 0.6, though an absorption also has the attraction that these leave out. The error in a change was 1.2 eV, against 2.1 for predicting none. HSE06's thermodynamic levels in two silicate glasses failed against redox potentials in melts: under 80% of pairs were in order, and changes were worse than predicting none. A melt compensates each charge and these cells don't, and the errors follow the defect's charge, by about 1 eV for each unit.", "definitions": "A level is the Fermi level at which two relaxed charges are equal in energy, whatever barrier lies between them. A vertical level keeps the atoms of its first charge, and has no attraction between electron and hole. Each method's edges are its own highest filled and lowest empty levels of the same cell with nothing added. They can be tail states, and they and the film's own traps can lie on the miscoordinated atoms that a fast quench leaves. U is the level at which a charge gains an electron less that at which it loses one. It is given only at sites where every carrier is on or beside the defect, so its mean needn't be the difference of the mean levels. A carrier counts as spread if under about half of it lies in a sphere of 15 atoms' volume. So small a cell can't hold a shallow, hydrogen-like state. A state with no unpaired electron is spin-restricted. Each method has its own state of each charge, which is the lowest that it found, except that one with a spread carrier has to be 0.7 eV lower to count, and one with a carrier trapped elsewhere 0.5 eV. Charges that weren't tried can be lower, as the film itself can trap further carriers. A bond is any contact within 0.45 Å of the covalent radii's sum that no third atom bridges at over 80°. Formation energies have the Fermi level at the method's own valence edge, and exchange atoms with orthorhombic S₈ and O₂ molecules. They leave out what the glass itself gained, where undoing the defect shows a gain. An atom's spin or share is that in its Voronoi cell.", "charges_tried": ["+2", "+1", "0", "−1"], "site": "3 of 6", "place_angstrom": [9.18, 10.7, 10.1], "bonds_of_the_O_that_was_there_in_r2scan": "Si at 1.65, La at 2.29, La at 2.47, La at 2.85 Å", "the_host_cells_atoms_by_number_of_bonds_in_r2scan": {"La": {"6": 5, "7": 5, "8": 8, "9": 2}, "O": {"2": 6, "3": 41, "4": 23}, "Si": {"4": 20}}, "structure_before_relaxing_made_from_the_r2scan_host": {"lattice_angstrom": [[11.81, 0.289, 0.08], [0.31, 12.136, 0.123], [0.08, 0.119, 11.095]], "positions_angstrom": {"La1": [2.9, 0.61, 9.01], "La2": [9.07, 11.28, 7.89], "La3": [2.31, 6.81, 6.13], "La4": [4.66, 9.2, 4.37], "La5": [11.25, 7.56, 8.66], "La6": [0.6, 5.82, 1.47], "La7": [6.81, 10.69, 10.8], "La8": [9.57, 10.45, 2.65], "La9": [7.9, 5.48, 3.85], "La10": [0.97, 10.53, 6.26], "La11": [8.56, 6.99, 11.6], "La12": [9.14, 1.71, 4.58], "La13": [5.06, 5.18, 8.79], "La14": [9.19, 1.2, 11.03], "La15": [0.87, 11.96, 1.95], "La16": [0.75, 3.51, 7.18], "La17": [2.43, 9.13, 9.3], "La18": [5.68, 0.38, 2.59], "La19": [8.43, 3.97, 7.58], "La20": [3.41, 3.12, 1.04], "O21": [3.61, 7.03, 4.22], "O22": [7.1, 0.71, 9.63], "O23": [8.94, 7.86, 9.38], "O24": [3.94, 8.6, 0.26], "O25": [1.64, 11.87, 4.22], "O26": [6.65, 7.6, 4.76], "O27": [5.0, 1.09, 6.69], "O28": [6.82, 0.6, 4.6], "O29": [8.92, 9.14, 4.76], "O30": [3.34, 6.92, 8.65], "O31": [2.51, 10.79, 0.04], "O32": [4.67, 9.29, 6.69], "O33": [6.91, 8.97, 8.21], "O34": [2.03, 9.01, 4.79], "O35": [6.86, 9.89, 3.4], "O36": [3.17, 5.23, 2.19], "O37": [11.98, 10.16, 3.12], "O38": [2.94, 4.69, 10.07], "O39": [4.77, 1.83, 10.42], "O40": [10.56, 5.8, 10.9], "O41": [9.24, 3.58, 9.91], "O42": [4.37, 11.6, 4.32], "O43": [10.91, 11.25, 0.69], "O44": [5.34, 5.19, 3.84], "O45": [10.7, 5.78, 3.21], "O46": [1.29, 7.5, 2.7], "O47": [10.44, 9.49, 6.88], "O48": [10.03, 0.85, 8.82], "O49": [5.5, 2.84, 2.14], "O50": [9.65, 4.89, 5.37], "O51": [5.05, 7.22, 2.17], "O52": [1.03, 3.55, 1.19], "O53": [6.73, 11.1, 6.85], "O54": [10.39, 2.67, 6.82], "O55": [5.1, 10.7, 8.98], "O56": [7.32, 4.92, 1.54], "O57": [7.09, 2.51, 0.25], "O58": [8.72, 7.52, 6.82], "O59": [2.34, 10.97, 8.01], "O60": [1.3, 5.56, 8.09], "O61": [6.45, 3.23, 8.85], "O62": [10.83, 12.27, 6.54], "O63": [1.3, 6.91, 10.31], "O64": [0.58, 4.98, 5.29], "O65": [11.88, 3.7, 9.9], "O66": [11.14, 1.9, 0.81], "O67": [4.91, 10.83, 1.3], "O68": [2.7, 1.45, 5.34], "O69": [0.65, 1.19, 7.76], "O70": [4.4, 5.44, 6.44], "O71": [7.17, 6.17, 8.38], "O72": [11.66, 9.65, 9.78], "O73": [9.96, 8.83, 0.77], "O74": [7.87, 11.76, 1.43], "O75": [10.86, 7.32, 5.41], "O76": [6.65, 8.42, 11.42], "O77": [1.23, 8.38, 7.42], "O78": [2.95, 1.18, 2.58], "O79": [3.14, 2.72, 7.54], "O80": [4.57, 3.16, 5.2], "O81": [2.78, 9.71, 2.43], "O82": [7.78, 1.22, 6.79], "O83": [5.24, 6.3, 10.8], "O84": [10.06, 0.36, 3.17], "O85": [8.05, 2.83, 2.81], "O86": [6.83, 4.41, 5.77], "O87": [8.32, 7.65, 2.77], "O88": [1.84, 1.67, 10.84], "O89": [10.46, 5.19, 8.32], "Si90": [5.71, 10.0, 7.66], "Si91": [2.77, 0.45, 4.03], "Si92": [7.58, 8.55, 3.9], "Si93": [3.86, 2.16, 6.22], "Si94": [6.98, 3.34, 1.68], "Si95": [10.54, 10.11, 10.84], "Si96": [2.23, 5.96, 9.38], "Si97": [3.55, 10.04, 1.01], "Si98": [6.31, 2.08, 9.98], "Si99": [10.89, 1.29, 7.54], "Si100": [7.85, 7.6, 8.21], "Si101": [5.18, 7.51, 0.56], "Si102": [0.5, 2.51, 0.08], "Si103": [10.47, 4.58, 9.84], "Si104": [1.49, 8.96, 3.25], "Si105": [4.2, 6.11, 3.05], "Si106": [10.94, 5.74, 4.8], "Si107": [9.76, 8.39, 5.94], "Si108": [5.27, 4.61, 5.38], "Si109": [6.45, 0.54, 6.17], "S110": [9.18, 10.7, 10.1]}}, "gap_in_hse06_ev": 5.94, "gap_in_r2scan_ev": 4.68, "levels": [{"charges": "+2/+1", "above_valence_edge_in_hse06_ev": 2.16, "below_conduction_edge_in_hse06_ev": 3.78, "above_valence_edge_in_r2scan_ev": 1.18}, {"charges": "+1/0", "above_valence_edge_in_hse06_ev": 1.51, "below_conduction_edge_in_hse06_ev": 4.43, "above_valence_edge_in_r2scan_ev": 0.8}, {"charges": "0/−1", "above_valence_edge_in_hse06_ev": 5.43, "below_conduction_edge_in_hse06_ev": 0.51, "above_valence_edge_in_r2scan_ev": 4.47, "notes_on_hse06": ["Here the spin changes on the atoms beside the S, and hardly on the S itself."]}, {"charges": "+2/0", "above_valence_edge_in_hse06_ev": 1.83, "below_conduction_edge_in_hse06_ev": 4.1, "above_valence_edge_in_r2scan_ev": 0.99}], "vertical_levels": [{"from_charge": "+2", "to_charge": "+1", "above_valence_edge_in_hse06_ev": 4.67, "below_conduction_edge_in_hse06_ev": 1.27}, {"from_charge": "+1", "to_charge": "+2", "above_valence_edge_in_hse06_ev": -0.24, "below_conduction_edge_in_hse06_ev": 6.18, "notes_on_hse06": ["Here it lies within the valence band."]}, {"from_charge": "+1", "to_charge": "0", "above_valence_edge_in_hse06_ev": 3.15, "below_conduction_edge_in_hse06_ev": 2.79}, {"from_charge": "0", "to_charge": "+1", "above_valence_edge_in_hse06_ev": 0.26, "below_conduction_edge_in_hse06_ev": 5.68}, {"from_charge": "−1", "to_charge": "0", "above_valence_edge_in_hse06_ev": 4.43, "below_conduction_edge_in_hse06_ev": 1.5}], "u_by_charge_in_hse06_ev": {"+1": -0.65, "0": 3.92}, "states_in_hse06": [{"charge": "+2", "unpaired_electrons": 0, "carriers": "on or beside the defect", "lowest_of_the_charges_tried_at_fermi_levels": "below 1.83 eV", "formation_energy_in_r2scan_ev": 2.04, "correction_included_in_hse06_ev": 0.68, "bonds_of_the_added_S": "O at 1.68, Si at 2.26, La at 2.94, La at 2.94 Å", "new_bonds_between_anions": ["O23–S110 at 1.68 Å"], "unpaired_electrons_tried_in_either_method": [0, 2], "starts": {"HSE06": 1, "r²SCAN": 11}, "largest_force_ev_per_angstrom": 0.018, "relaxed_positions_of_atoms_that_moved_over_0.15_angstrom": {"La2": [9.05, 11.43, 7.86], "La3": [2.09, 6.71, 5.73], "La5": [11.52, 7.5, 8.58], "La6": [0.27, 6.01, 1.53], "La7": [6.51, 10.82, 10.81], "La8": [9.67, 10.28, 2.49], "La11": [8.03, 6.55, 11.41], "La12": [9.19, 1.58, 4.45], "La14": [9.19, 1.3, 11.22], "La17": [2.75, 9.15, 9.01], "O22": [7.26, 0.64, 9.55], "O23": [9.05, 8.2, 9.44], "O24": [3.88, 8.49, 0.17], "O26": [6.73, 7.56, 4.63], "O29": [9.05, 8.91, 4.58], "O30": [3.49, 6.89, 8.9], "O33": [6.97, 9.16, 8.28], "O38": [3.13, 4.57, 9.99], "O39": [4.86, 1.4, 10.4], "O40": [10.3, 5.82, 11.0], "O43": [10.99, 11.15, 0.55], "O45": [10.48, 5.77, 3.38], "O46": [1.1, 7.31, 3.24], "O48": [10.02, 0.77, 8.96], "O49": [5.48, 2.65, 2.18], "O50": [9.52, 4.78, 5.5], "O52": [1.0, 3.75, 1.2], "O54": [10.42, 2.69, 7.04], "O56": [7.29, 4.7, 1.71], "O58": [8.61, 7.63, 6.87], "O59": [2.38, 11.01, 7.84], "O60": [1.48, 5.56, 8.04], "O63": [1.26, 6.64, 10.35], "O64": [0.46, 4.81, 5.34], "O65": [11.78, 3.75, 10.0], "O66": [11.17, 1.95, 0.96], "O67": [4.8, 10.63, 1.43], "O69": [0.65, 1.2, 7.98], "O70": [4.25, 5.55, 6.42], "O71": [7.34, 6.39, 8.78], "O72": [12.15, 9.58, 9.71], "O73": [11.08, 8.55, 1.01], "O74": [7.95, 11.64, 1.25], "O75": [10.83, 7.18, 5.68], "O76": [6.58, 8.48, 11.24], "O77": [1.33, 8.28, 7.28], "O81": [2.63, 9.44, 2.32], "O83": [5.5, 6.21, 10.87], "O84": [10.05, 0.2, 3.07], "O85": [8.11, 2.4, 2.55], "O86": [6.73, 4.62, 5.97], "O87": [8.24, 7.62, 2.48], "Si92": [7.63, 8.5, 3.71], "Si94": [6.94, 3.12, 1.69], "Si95": [11.28, 9.8, 11.0], "Si97": [3.45, 9.88, 0.98], "Si98": [6.31, 1.94, 9.91], "Si99": [10.91, 1.29, 7.71], "Si100": [7.86, 7.8, 8.27], "Si106": [10.81, 5.63, 4.95], "S110": [9.16, 9.68, 10.22]}}, {"charge": "+1", "unpaired_electrons": 1, "carriers": "on or beside the defect", "formation_energy_in_r2scan_ev": 3.22, "correction_included_in_hse06_ev": 0.19, "bonds_of_the_added_S": "Si at 2.21, La at 2.89, La at 2.89, La at 3.33 Å", "atoms_with_most_spin": [{"atom": "S110", "spin": 0.61}, {"atom": "O23", "spin": 0.24, "from_the_added_atom_angstrom": 2.3, "bonds": "Si at 1.64, La at 2.48, La at 2.56 Å"}], "unpaired_electrons_tried_in_either_method": [1], "starts": {"HSE06": 1, "r²SCAN": 12}, "largest_force_ev_per_angstrom": 0.044, "relaxed_positions_of_atoms_that_moved_over_0.15_angstrom": {"La3": [2.1, 6.76, 5.75], "La5": [11.44, 7.56, 8.62], "La6": [0.26, 6.08, 1.51], "La7": [6.46, 10.94, 10.87], "La11": [8.06, 6.75, 11.3], "La15": [0.84, 12.06, 2.12], "La17": [2.73, 9.17, 9.01], "O22": [7.27, 0.69, 9.59], "O23": [9.08, 7.92, 9.27], "O24": [3.79, 8.52, 0.23], "O26": [6.73, 7.53, 4.55], "O29": [9.1, 8.84, 4.49], "O30": [3.44, 6.92, 8.84], "O31": [2.66, 10.83, -0.17], "O34": [2.21, 9.14, 4.73], "O35": [7.04, 9.87, 3.33], "O37": [11.87, 10.2, 3.45], "O38": [3.08, 4.63, 10.02], "O39": [4.9, 1.4, 10.5], "O40": [10.3, 5.79, 11.01], "O43": [11.12, 11.23, 0.69], "O45": [10.52, 5.76, 3.36], "O46": [1.1, 7.39, 3.22], "O48": [10.03, 0.71, 8.95], "O50": [9.59, 4.72, 5.45], "O52": [0.98, 3.79, 1.21], "O54": [10.38, 2.66, 7.01], "O58": [8.61, 7.49, 6.69], "O59": [2.39, 11.04, 7.84], "O60": [1.43, 5.57, 8.03], "O63": [1.23, 6.7, 10.32], "O64": [0.51, 4.78, 5.3], "O66": [11.14, 2.02, 0.95], "O67": [4.73, 10.64, 1.54], "O69": [0.62, 1.22, 7.97], "O71": [7.28, 6.24, 8.56], "O72": [12.1, 9.65, 9.75], "O73": [11.08, 8.62, 1.06], "O75": [10.9, 7.14, 5.65], "O76": [6.5, 8.62, 11.29], "O77": [1.3, 8.33, 7.26], "O81": [2.34, 9.65, 2.18], "O83": [5.49, 6.35, 10.8], "O86": [6.8, 4.56, 5.87], "O87": [8.25, 7.57, 2.41], "O88": [1.82, 1.82, 10.95], "Si92": [7.66, 8.44, 3.65], "Si95": [11.25, 9.89, 11.06], "Si97": [3.38, 9.97, 0.97], "Si99": [10.89, 1.27, 7.69], "Si102": [0.47, 2.65, 0.2], "Si104": [1.36, 8.95, 3.35], "Si106": [10.86, 5.6, 4.92], "S110": [9.13, 9.95, 10.42]}}, {"charge": "0", "unpaired_electrons": 0, "lowest_of_the_charges_tried_at_fermi_levels": "above 1.83 eV and below 5.43 eV", "formation_energy_in_r2scan_ev": 4.01, "bonds_of_the_added_S": "Si at 2.15, La at 2.80, La at 2.83, La at 3.13, La at 3.28 Å", "unpaired_electrons_tried_in_either_method": [0], "starts": {"HSE06": 1, "r²SCAN": 11}, "largest_force_ev_per_angstrom": 0.02, "relaxed_positions_of_atoms_that_moved_over_0.15_angstrom": {"La1": [2.75, 0.64, 9.08], "La3": [2.12, 6.77, 5.77], "La6": [0.28, 6.12, 1.48], "La7": [6.47, 10.97, 10.93], "La11": [8.14, 6.89, 11.27], "La15": [0.82, 12.12, 2.15], "La17": [2.7, 9.16, 9.05], "La18": [5.6, 0.49, 2.67], "La20": [3.31, 3.24, 1.08], "O21": [3.73, 7.1, 4.16], "O23": [9.05, 7.67, 9.13], "O24": [3.79, 8.53, 0.25], "O25": [1.62, 11.97, 4.33], "O26": [6.74, 7.53, 4.49], "O29": [9.12, 8.88, 4.47], "O30": [3.42, 6.92, 8.78], "O31": [2.71, 10.84, -0.19], "O32": [4.8, 9.27, 6.58], "O33": [7.02, 8.89, 8.06], "O34": [2.22, 9.15, 4.72], "O35": [7.05, 9.89, 3.32], "O37": [11.85, 10.2, 3.49], "O39": [4.86, 1.5, 10.5], "O40": [10.34, 5.79, 10.94], "O43": [11.28, 11.24, 0.75], "O45": [10.55, 5.77, 3.31], "O46": [1.11, 7.41, 3.19], "O47": [10.32, 9.42, 6.81], "O50": [9.62, 4.71, 5.4], "O52": [0.95, 3.8, 1.2], "O55": [5.15, 10.53, 8.93], "O58": [8.6, 7.41, 6.55], "O59": [2.41, 11.04, 7.87], "O63": [1.25, 6.77, 10.3], "O64": [0.54, 4.79, 5.26], "O66": [11.08, 2.05, 0.95], "O67": [4.72, 10.66, 1.6], "O69": [0.61, 1.22, 7.94], "O72": [12.05, 9.69, 9.72], "O73": [11.06, 8.62, 1.02], "O74": [7.76, 11.98, 1.51], "O75": [10.93, 7.15, 5.59], "O76": [6.51, 8.67, 11.35], "O77": [1.3, 8.34, 7.26], "O81": [2.31, 9.7, 2.17], "O83": [5.53, 6.43, 10.72], "O87": [8.3, 7.61, 2.39], "O88": [1.78, 1.8, 10.99], "Si92": [7.69, 8.46, 3.63], "Si95": [11.21, 9.94, 11.06], "Si97": [3.39, 9.99, 0.98], "Si100": [7.91, 7.51, 8.01], "Si102": [0.43, 2.65, 0.2], "Si104": [1.34, 8.98, 3.34], "Si106": [10.89, 5.6, 4.87], "Si107": [9.77, 8.27, 5.83], "S110": [9.13, 10.18, 10.56]}}, {"charge": "−1", "unpaired_electrons": 1, "carriers": "on or beside the defect", "lowest_of_the_charges_tried_at_fermi_levels": "above 5.43 eV", "formation_energy_in_r2scan_ev": 8.48, "correction_included_in_hse06_ev": 0.03, "bonds_of_the_added_S": "Si at 2.14, La at 2.81, La at 2.83, La at 3.09, La at 3.39, La at 3.42 Å", "atoms_with_most_spin": [{"atom": "La7", "spin": 0.35, "from_the_added_atom_angstrom": 2.8, "bonds": "O at 2.37, O at 2.44, O at 2.52, O at 2.59, O at 2.62, S at 2.81, O at 3.02 Å"}, {"atom": "La2", "spin": 0.18, "from_the_added_atom_angstrom": 2.8, "bonds": "O at 2.36, O at 2.52, O at 2.53, O at 2.54, O at 2.58, O at 2.79, S at 2.83 Å"}], "other_minima": [{"uncorrected_energy_over_this_in_hse06_ev": -0.44, "unpaired_electrons": 1, "carriers": "some trapped elsewhere in the film"}], "unpaired_electrons_tried_in_either_method": [1], "starts": {"HSE06": 2, "r²SCAN": 17}, "largest_force_ev_per_angstrom": 0.027, "relaxed_positions_of_atoms_that_moved_over_0.15_angstrom": {"La1": [2.75, 0.62, 9.06], "La2": [8.99, 11.21, 8.06], "La3": [2.11, 6.78, 5.75], "La6": [0.29, 6.13, 1.48], "La7": [6.54, 11.0, 10.9], "La11": [8.09, 6.91, 11.24], "La15": [0.84, 12.15, 2.18], "La17": [2.71, 9.19, 9.0], "O21": [3.72, 7.09, 4.14], "O22": [7.26, 0.77, 9.64], "O23": [8.99, 7.65, 9.07], "O24": [3.72, 8.48, 0.23], "O26": [6.7, 7.59, 4.45], "O29": [9.1, 8.87, 4.45], "O31": [2.73, 10.84, -0.2], "O33": [6.9, 8.78, 7.98], "O34": [2.24, 9.15, 4.69], "O35": [7.08, 9.92, 3.24], "O37": [11.83, 10.18, 3.59], "O39": [4.87, 1.55, 10.52], "O40": [10.32, 5.84, 10.94], "O43": [11.32, 11.28, 0.76], "O45": [10.54, 5.76, 3.31], "O46": [1.09, 7.38, 3.25], "O47": [10.26, 9.38, 6.83], "O48": [10.02, 0.73, 8.96], "O50": [9.63, 4.69, 5.39], "O52": [0.99, 3.82, 1.2], "O55": [5.06, 10.52, 8.92], "O58": [8.55, 7.37, 6.49], "O59": [2.34, 11.06, 7.84], "O63": [1.22, 6.74, 10.29], "O64": [0.54, 4.79, 5.26], "O66": [11.12, 2.09, 0.96], "O67": [4.65, 10.53, 1.67], "O69": [0.59, 1.24, 7.97], "O71": [7.19, 6.04, 8.28], "O72": [12.08, 9.69, 9.76], "O73": [11.2, 8.65, 1.1], "O74": [7.97, 12.04, 1.56], "O75": [10.9, 7.14, 5.59], "O76": [6.46, 8.67, 11.31], "O77": [1.27, 8.34, 7.23], "O81": [2.19, 9.66, 2.1], "O83": [5.51, 6.42, 10.7], "O87": [8.29, 7.61, 2.37], "O88": [1.79, 1.82, 10.96], "Si92": [7.68, 8.48, 3.59], "Si95": [11.27, 9.95, 11.1], "Si97": [3.35, 9.94, 0.97], "Si99": [10.86, 1.23, 7.67], "Si100": [7.85, 7.46, 7.96], "Si101": [5.11, 7.6, 0.46], "Si102": [0.46, 2.68, 0.19], "Si104": [1.32, 8.96, 3.35], "Si106": [10.89, 5.59, 4.87], "Si107": [9.73, 8.26, 5.82], "S110": [9.18, 10.06, 10.64]}}]}